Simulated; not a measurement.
{"formula": "SrLaTi2O6", "space_group": "Pc", "property": "electric field gradients and quadrupole couplings", "method": {"name": "r²SCAN+U (U = 1.4 eV on Ti)", "program": "dft", "known_error": "In our tests on 74 crystals, none a known magnet or with a U, 83 quadrupole couplings lay typically 10% from the measured ones, but small ones can be far off, and in four salts with nearly degenerate d orbitals Fe's Mössbauer splittings were mostly 1.6 to 3 times too large."}, "notes": ["The gradients are for atoms at rest. Vzz is the tensor's principal value of largest size. A coupling is the size of eQVzz/h, for the isotope's tabulated quadrupole moment Q (Stone, IAEA, INDC(NDS)-0833, 2021). A site's number counts its element's sites in the structure's order.", "The gradients are those of the magnetic state, whose order, uneven filling of the orbitals or slight distortion can give a site a gradient or an asymmetry that the structure's symmetry forbids. Where it makes a site's atoms differ, the largest is given. An NQR line leaves out the hyperfine field of that order, which would split it.", "The remaining notes are on the crystal's structure and ground state.", "r²SCAN+U can choose the wrong magnetic order, or give one to a crystal that really has none.", "A U can give moments to a compound with one d electron that really has none, as it does the metal SrVO₃, and VO₂, whose ions really pair.", "With a U, an order of the d orbitals can distort a crystal far more than it really does."], "caution": "Some of these results are doubtful; see the notes after them.", "structure": {"cell": {"a": 5.573, "b": 5.553, "c": 9.635, "beta": 124.87}, "sites": [["Sr", "2a", 0, 0.2283, 0], ["La", "2a", 0.4927, 0.2788, 0.4989], ["Ti", "2a", 0.2474, 0.248, 0.7501], ["Ti", "2a", 0.7456, 0.2495, 0.2488], ["O", "2a", 0.0036, 0.4763, 0.7789], ["O", "2a", 0.0721, 0.0292, 0.2838], ["O", "2a", 0.4387, 0.4817, 0.2201], ["O", "2a", 0.4959, 0.0314, 0.7149], ["O", "2a", 0.5446, 0.26, 0.9942], ["O", "2a", 0.9354, 0.2428, 0.5045]], "relaxed_in": "r²SCAN+U (U = 1.4 eV on Ti)", "starting_structure": "a guess, made by putting other elements into another crystal's structure, and relaxing or resizing it with learned potentials"}, "values": {"sites": {"Sr": {"Vzz_1e21_V_per_m2": -3.71, "asymmetry": 0.57, "isotope": "87Sr", "quadrupole_coupling_size_MHz": 27.4, "highest_NQR_line_MHz": 4.44}, "La": {"Vzz_1e21_V_per_m2": -9.22, "asymmetry": 0.56, "Vzz_axis": "at 43° to its shortest bond (to O)", "isotope": "139La", "quadrupole_coupling_size_MHz": 45.9, "highest_NQR_line_MHz": 9.52}, "Ti1": {"Vzz_1e21_V_per_m2": 2.24, "asymmetry": 0.22, "isotope": "49Ti", "quadrupole_coupling_size_MHz": 13.4, "highest_NQR_line_MHz": 2.85}, "Ti2": {"Vzz_1e21_V_per_m2": 5.15, "asymmetry": 0.31, "isotope": "49Ti", "quadrupole_coupling_size_MHz": 30.7, "highest_NQR_line_MHz": 6.52}, "O1": {"Vzz_1e21_V_per_m2": -2.14, "asymmetry": 0.12, "isotope": "17O", "quadrupole_coupling_size_MHz": 1.32, "highest_NQR_line_MHz": 0.396}, "O2": {"Vzz_1e21_V_per_m2": -1.2, "asymmetry": 0.82, "isotope": "17O", "quadrupole_coupling_size_MHz": 0.744, "highest_NQR_line_MHz": 0.203}, "O3": {"Vzz_1e21_V_per_m2": -1.78, "asymmetry": 0.06, "isotope": "17O", "quadrupole_coupling_size_MHz": 1.1, "highest_NQR_line_MHz": 0.33}, "O4": {"Vzz_1e21_V_per_m2": 1.32, "asymmetry": 0.53, "isotope": "17O", "quadrupole_coupling_size_MHz": 0.82, "highest_NQR_line_MHz": 0.234}, "O5": {"Vzz_1e21_V_per_m2": -2.06, "asymmetry": 0.14, "isotope": "17O", "quadrupole_coupling_size_MHz": 1.28, "highest_NQR_line_MHz": 0.382}, "O6": {"Vzz_1e21_V_per_m2": 1.24, "asymmetry": 0.83, "isotope": "17O", "quadrupole_coupling_size_MHz": 0.77, "highest_NQR_line_MHz": 0.209}}}, "ground_state": {"method": "r²SCAN+U", "program": "dft", "energy_above_hull_meV_per_atom": 4, "magnetic_order": "ferromagnetic"}, "notes_on_the_results": {"notes": ["Where the asymmetry is near 1, Vzz's sign and axis say little.", "The remaining notes are on the crystal's structure and ground state.", "The crystal's relaxation began in space group Pmn2_1 with 20 atoms in the primitive cell, and didn't keep that symmetry.", "The electrons with a U may settle in several states, and this is the lowest that a search found in this cell."]}, "run_times": {"this_property": ["r²SCAN+U single point with electric field gradients (20 atoms, 392 k-points, spin-polarised): 2.1 min on 16 vCPUs (AMD EPYC)."]}}